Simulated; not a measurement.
{"formula": "V4MoSn", "space_group": "Cmmm", "property": "plasma frequency and Fermi velocity", "method": {"name": "r²SCAN", "program": "The DFT code and BoltzTraP2 26.3.1", "known_error": "In our tests on 28 metals, its plasma frequencies missed the measured ones by 13% in the median and were mostly too high, most of all in the magnets Fe and FeSn, at 1.7 and 2.6 times the measured."}, "notes": ["BoltzTraP2 interpolated the bands from 2360 irreducible k-points. The sums over the Fermi surface are at 300 K, without spin–orbit coupling. The plasma frequency is Drude's, unscreened. All electrons are taken to have one mean free path λ, which isn't calculated. Correlations that make electrons heavier are left out.", "These are the figures of the magnetic order that is given, and can change much with that order.", "The remaining notes are on the crystal's structure and ground state.", "r²SCAN can give a metal moments that are too large, or that the real one lacks, and can choose the wrong order."], "structure": {"cell": {"a": 4.363, "b": 9.298, "c": 4.416}, "sites": [["V", "4i", 0, 0.3253, 0], ["V", "4j", 0, 0.1793, 0.5], ["Mo", "2a", 0, 0, 0], ["Sn", "2c", 0.5, 0, 0.5]], "relaxed_in": "r²SCAN", "starting_structure": "a calculated one from the Alexandria database"}, "values": {"plasma_frequency_eV": 2.11, "rms_fermi_velocity_1e5_m_per_s": 1.79, "resistivity_times_mean_free_path_1e-16_ohm_m2": 21.6, "lowest_plasma_frequency_eV": 2.0, "highest_plasma_frequency_eV": 2.27, "resistivity_times_mean_free_path_along_best_axis_1e-16_ohm_m2": 19.6, "resistivity_times_mean_free_path_along_worst_axis_1e-16_ohm_m2": 23.0}, "ground_state": {"method": "r²SCAN", "program": "dft", "energy_above_hull_meV_per_atom": 94, "magnetic_order": "antiferromagnetic"}, "notes_on_the_results": {"notes": ["The plasma frequency is 2.27 eV along b, 2.04 along a and 2.00 along c, with a root mean square of 2.11. On their own k-mesh, these sums have 0.79 states per eV and atom at the Fermi level.", "The resistivity times λ is 19.6 × 10⁻¹⁶ Ω m² along b, 22.3 along c and 23.0 along a, with a harmonic mean of 21.6."]}, "run_times": {"this_property": ["r²SCAN single point with band energies, 11 runs (12 atoms, 576 k-points, spin-polarised): from 40 s (bands at 436 k-points) to 94 s (bands at 326 k-points) on 16 vCPUs, summing to 13 min.", "BoltzTraP2, band interpolation and Boltzmann transport, 4 runs (12 atoms, 16 bands): from 5 s (126 irreducible k-points) to 31 s (2,360 irreducible k-points) on 4 vCPUs (AMD EPYC), summing to 49 s.", "Together these used 3.4 vCPU-hours."]}}